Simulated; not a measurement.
{"material": "amorphous Hf₂Sc₂O₇ on 4H-SiC", "family": "amorphous insulators on GaN and silicon carbide", "design": {"channel": "4H-SiC", "host": "Sc", "guest": "Hf", "share": 0.5, "nitrogen": 0}, "what": "one cell of amorphous Hf₂Sc₂O₇", "formula": "Hf18Sc18O63", "method": "Quenched from the melt with the learned potential PET-MAD, which also gave the vibrations, and relaxed with its cell in r²SCAN (our DFT code). The gap with vibrations is from one snapshot, so its difference from the gap at rest is noisy. A gap is at Γ. It passes over one filled level for every 20 anions, and up to as many empty ones that are spread over fewer than ten atoms. The optical permittivity is from r²SCAN in VASP.", "check_against_measurements": {"summary": "Barriers for holes were compared with 18 photoemission values from three groups, mostly of simple oxides on GaN. A change of insulator within one group's values was 0.63 eV off, against 1.03 eV for predicting no change, but among the metal oxides alone it was hardly better than predicting no change. Barriers for electrons failed the same check (1.6 eV off, no better than no change), and oxynitrides, the interface's own dipole and the other properties are unchecked.", "properties": {"barrier for holes": {"bar": "missed, with an error in a change of 0.63 eV, where 0.5 was allowed and predicting no change gives 1.03", "least_change_taken_as_resolved": "0.65 eV"}}, "failed": {"barrier for electrons": "an error in a change of 1.63 eV, against a bar of 0.50 and 1.60 for predicting no change"}}, "known_limit": "Against 12 measured cases on GaN and SiC, ten of this method's conduction edges were within about 0.8 eV, as often high as low. MgO's was about 3 eV too low, and that of an oxide of Al and Ti 1.5 eV too high. So a change in the barrier for electrons between insulators was no better than predicting none.", "caveats": ["By our own rule, a cell is partly crystallised if its cations' strongest Bragg peak is over half a perfect crystal's. Glassy ones have 0.15 to 0.4 of it, and some lie between.", "The hybrid's gaps of these glasses can miss those of real films by about 2 eV either way. Silica's is 9.9 eV against a measured 8.9 (Afanas'ev and Stesmans, 2000), and MgO's barriers on GaN are 2.3 eV for holes and 0.1 for electrons, against a measured 1.2 and 2.8 (Supardan and colleagues, 2019)."], "quench_ps": 14.4, "partly_crystallised": false, "density_g_cm3": 6.535, "optical_permittivity_zz": 4.094, "gap_ev": {"r2scan": 4.491, "hse06": 5.66, "dielectric_dependent_pbe0": 6.364, "dielectric_dependent_pbe0_with_vibrations": 6.021}, "cations": {"Hf": {"anions_around": 6.333, "median_bond_angstrom": 2.094}, "Sc": {"anions_around": 5.944, "median_bond_angstrom": 2.113}}, "largest_force_left_ev_angstrom": 0.049, "structure_from_learned_potential": {"lattice_angstrom": [[10.853, 0.0, 0.0], [0.0, 10.853, 0.0], [0.0, 0.0, 10.853]], "sites_fractional": [["O", 0.4272, 0.1258, 0.9282], ["Sc", 0.5882, 0.6511, 0.9891], ["O", 0.8008, 0.1208, 0.9626], ["O", 0.18, 0.5103, 0.2259], ["Sc", 0.1372, 0.8483, 0.145], ["Sc", 0.3291, 0.4347, 0.8243], ["O", 0.7635, 0.4269, 0.4361], ["Sc", 0.6254, 0.3512, 0.7178], ["O", 0.7316, 0.9067, 0.878], ["O", 0.9451, 0.4478, 0.2376], ["Hf", 0.6841, 0.0701, 0.506], ["O", 0.871, 0.7045, 0.3836], ["O", 0.7217, 0.7396, 0.0945], ["O", 0.6769, 0.5146, 0.6476], ["O", 0.1623, 0.7149, 0.807], ["Hf", 0.8116, 0.5678, 0.7805], ["Hf", 0.6263, 0.0665, 0.8839], ["Hf", 0.6502, 0.8272, 0.7134], ["O", 0.3383, 0.8164, 0.5127], ["Hf", 0.9701, 0.1121, 0.0265], ["O", 0.6496, 0.6823, 0.8201], ["O", 0.0202, 0.0062, 0.4987], ["Sc", 0.7144, 0.0851, 0.1799], ["Hf", 0.2454, 0.1068, 0.9075], ["O", 0.6167, 0.2531, 0.8754], ["O", 0.7152, 0.4992, 0.9337], ["O", 0.5794, 0.7384, 0.5602], ["O", 0.3907, 0.4171, 0.2448], ["O", 0.7129, 0.1683, 0.3477], ["Sc", 0.0706, 0.3721, 0.1223], ["Sc", 0.9016, 0.8619, 0.5472], ["O", 0.5451, 0.9967, 0.7308], ["Hf", 0.8695, 0.3461, 0.5763], ["O", 0.2755, 0.9637, 0.7938], ["O", 0.3991, 0.3856, 0.0001], ["O", 0.2261, 0.7067, 0.0489], ["O", 0.9149, 0.5297, 0.5942], ["O", 0.1552, 0.2, 0.092], ["O", 0.0404, 0.2937, 0.643], ["Sc", 0.2391, 0.1493, 0.2498], ["Sc", 0.4917, 0.243, 0.0605], ["Hf", 0.4914, 0.827, 0.3977], ["Hf", 0.0169, 0.6219, 0.2965], ["O", 0.0586, 0.1351, 0.8678], ["O", 0.4786, 0.8229, 0.9909], ["O", 0.7677, 0.9654, 0.6345], ["Sc", 0.1108, 0.1715, 0.5291], ["O", 0.6765, 0.2644, 0.1242], ["Hf", 0.3809, 0.9482, 0.6407], ["Sc", 0.7671, 0.3264, 0.9628], ["O", 0.0169, 0.9307, 0.0133], ["O", 0.1181, 0.014, 0.2782], ["O", 0.4051, 0.1281, 0.1877], ["O", 0.9081, 0.1887, 0.194], ["O", 0.938, 0.2299, 0.4379], ["O", 0.4265, 0.7803, 0.7342], ["O", 0.3584, 0.8629, 0.271], ["Sc", 0.1723, 0.8891, 0.4471], ["Hf", 0.8516, 0.8316, 0.0013], ["O", 0.6201, 0.6888, 0.3475], ["O", 0.1189, 0.5495, 0.4526], ["O", 0.0701, 0.7791, 0.5696], ["Hf", 0.0965, 0.6115, 0.6447], ["O", 0.2682, 0.9514, 0.0379], ["O", 0.2554, 0.0481, 0.5426], ["O", 0.2105, 0.2754, 0.3921], ["O", 0.5936, 0.9201, 0.2612], ["Hf", 0.4407, 0.9446, 0.1266], ["Sc", 0.0525, 0.3257, 0.8254], ["O", 0.5894, 0.0421, 0.0588], ["O", 0.9014, 0.6995, 0.8881], ["O", 0.3899, 0.6031, 0.9108], ["O", 0.5189, 0.987, 0.4946], ["O", 0.8008, 0.9471, 0.406], ["Sc", 0.0703, 0.6338, 0.9436], ["O", 0.9532, 0.321, 0.991], ["Hf", 0.7954, 0.3371, 0.2772], ["O", 0.4233, 0.543, 0.4489], ["Sc", 0.7478, 0.6118, 0.5054], ["O", 0.7048, 0.2301, 0.5984], ["O", 0.1617, 0.4667, 0.9866], ["O", 0.2369, 0.2755, 0.818], ["O", 0.4748, 0.6224, 0.1466], ["O", 0.1245, 0.7695, 0.3138], ["Sc", 0.4477, 0.6045, 0.6333], ["Hf", 0.3204, 0.5328, 0.0861], ["Sc", 0.7503, 0.8079, 0.2661], ["Hf", 0.3175, 0.7873, 0.8921], ["O", 0.8432, 0.9494, 0.1695], ["Hf", 0.264, 0.4545, 0.3887], ["O", 0.0182, 0.5188, 0.798], ["O", 0.2652, 0.5397, 0.6609], ["O", 0.8267, 0.3631, 0.7669], ["O", 0.4638, 0.4272, 0.7077], ["O", 0.8084, 0.73, 0.6478], ["Hf", 0.5383, 0.53, 0.2874], ["O", 0.9911, 0.7059, 0.1234], ["Sc", 0.937, 0.0636, 0.3369], ["O", 0.6859, 0.4702, 0.2144]]}, "structure_after_r2scan": {"lattice_angstrom": [[10.791, 0.251, -0.387], [0.251, 10.662, -0.067], [-0.387, -0.067, 11.13]], "sites_fractional": [["O", 0.4386, 0.1209, 0.9651], ["Sc", 0.5829, 0.6539, 0.9849], ["O", 0.8028, 0.1136, 0.9817], ["O", 0.1979, 0.5138, 0.2181], ["Sc", 0.1553, 0.8461, 0.1508], ["Sc", 0.3389, 0.4351, 0.8164], ["O", 0.737, 0.4344, 0.4179], ["Sc", 0.632, 0.3435, 0.7021], ["O", 0.7399, 0.9038, 0.8809], ["O", 0.9602, 0.4455, 0.242], ["Hf", 0.6734, 0.0671, 0.4863], ["O", 0.8693, 0.6864, 0.3654], ["O", 0.7167, 0.739, 0.0987], ["O", 0.7012, 0.5061, 0.634], ["O", 0.1417, 0.7207, 0.8021], ["Hf", 0.8009, 0.562, 0.7927], ["Hf", 0.6174, 0.06, 0.8981], ["Hf", 0.6691, 0.8334, 0.7168], ["O", 0.3292, 0.8164, 0.494], ["Hf", 0.9852, 0.119, 0.0348], ["O", 0.6358, 0.6811, 0.8084], ["O", 0.011, 0.023, 0.5093], ["Sc", 0.7301, 0.0918, 0.1623], ["Hf", 0.2568, 0.109, 0.9006], ["O", 0.6252, 0.2376, 0.8456], ["O", 0.7078, 0.4952, 0.928], ["O", 0.5565, 0.7668, 0.5748], ["O", 0.4201, 0.3993, 0.2432], ["O", 0.7307, 0.1564, 0.3357], ["Sc", 0.0756, 0.3861, 0.1155], ["Sc", 0.9058, 0.8888, 0.5757], ["O", 0.5364, 0.9811, 0.7469], ["Hf", 0.8613, 0.3498, 0.5717], ["O", 0.283, 0.9714, 0.7884], ["O", 0.3942, 0.3849, 0.9972], ["O", 0.2251, 0.7103, 0.0388], ["O", 0.9316, 0.5193, 0.5579], ["O", 0.1528, 0.2106, 0.1166], ["O", 0.0291, 0.2818, 0.649], ["Sc", 0.2425, 0.1455, 0.269], ["Sc", 0.4724, 0.2607, 0.1068], ["Hf", 0.4803, 0.8276, 0.3931], ["Hf", 0.0235, 0.6256, 0.2935], ["O", 0.0673, 0.1376, 0.8824], ["O", 0.4692, 0.8195, 0.983], ["O", 0.7565, 0.9851, 0.6376], ["Sc", 0.1133, 0.1842, 0.5254], ["O", 0.6568, 0.2601, 0.1071], ["Hf", 0.3842, 0.934, 0.6359], ["Sc", 0.7553, 0.3171, 0.9615], ["O", 0.0134, 0.9319, 0.0346], ["O", 0.115, 0.0253, 0.3008], ["O", 0.4074, 0.1215, 0.2046], ["O", 0.9074, 0.1848, 0.1939], ["O", 0.9373, 0.2525, 0.4288], ["O", 0.3801, 0.7643, 0.7238], ["O", 0.3509, 0.8581, 0.2474], ["Sc", 0.158, 0.8935, 0.4524], ["Hf", 0.8515, 0.8283, 0.0244], ["O", 0.62, 0.6866, 0.3647], ["O", 0.137, 0.5548, 0.4432], ["O", 0.0655, 0.781, 0.5643], ["Hf", 0.0902, 0.6105, 0.639], ["O", 0.2626, 0.9609, 0.0302], ["O", 0.2502, 0.0475, 0.5506], ["O", 0.2251, 0.279, 0.4005], ["O", 0.5827, 0.9189, 0.277], ["Hf", 0.445, 0.9482, 0.1208], ["Sc", 0.0441, 0.3288, 0.8263], ["O", 0.6143, 0.9948, 0.0657], ["O", 0.8851, 0.6944, 0.9024], ["O", 0.3861, 0.6016, 0.9117], ["O", 0.5051, 0.9954, 0.4924], ["O", 0.801, 0.9324, 0.4233], ["Sc", 0.0649, 0.6381, 0.9361], ["O", 0.9468, 0.3238, 0.9916], ["Hf", 0.8159, 0.3421, 0.2779], ["O", 0.4308, 0.5435, 0.4452], ["Sc", 0.7666, 0.6153, 0.5004], ["O", 0.6977, 0.2343, 0.5701], ["O", 0.1552, 0.4689, 0.9806], ["O", 0.2383, 0.2781, 0.8138], ["O", 0.485, 0.6147, 0.1487], ["O", 0.1227, 0.7783, 0.3124], ["Sc", 0.4405, 0.6125, 0.6273], ["Hf", 0.3269, 0.5393, 0.0795], ["Sc", 0.7412, 0.8054, 0.2723], ["Hf", 0.3039, 0.7907, 0.8836], ["O", 0.8473, 0.9355, 0.1966], ["Hf", 0.2782, 0.4563, 0.3797], ["O", 0.0047, 0.5235, 0.7853], ["O", 0.26, 0.5355, 0.6646], ["O", 0.8295, 0.3564, 0.7659], ["O", 0.4763, 0.4418, 0.7095], ["O", 0.8193, 0.7325, 0.649], ["Hf", 0.5644, 0.5188, 0.2916], ["O", 0.998, 0.6983, 0.1186], ["Sc", 0.9261, 0.0599, 0.3423], ["O", 0.6996, 0.4688, 0.194]]}, "run_times": ["r²SCAN and HSE06 on the channel's crystal in our DFT code (8 atoms): 8 s on 16 vCPUs (Intel Xeon).", "melt, quench and vibrations of the glass with PET-MAD, 6 runs (99 atoms): 1,914 to 2,050 s each on 4 vCPUs (AMD EPYC).", "r²SCAN relaxation of the glass in our DFT code, 6 runs (99 atoms): 105 to 473 s each on 16 vCPUs (AMD EPYC, Intel Xeon).", "levels of the glass in our DFT code, once with HSE06 and twice with dielectric-dependent PBE0, 6 runs (99 atoms): 345 to 867 s each on 16 vCPUs (AMD EPYC, Intel Xeon).", "melt and quench of the insulator on the channel with PET-MAD, 10 runs (279 atoms): 714 to 1,307 s each on 16 vCPUs (AMD EPYC, Intel Xeon).", "r²SCAN relaxation of the stack in our DFT code, 10 runs (375 atoms): 202 to 486 s each on 16 vCPUs (AMD EPYC)."]}